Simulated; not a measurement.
{"formula": "TiSe2", "space_group": "P-3m1", "property": "the optical frequencies, with the atoms that move in each", "method": {"name": "lattice dynamics at Γ, starting from the crystal as relaxed in vdW-DF2", "program": "VASP 6.6.1", "run_in": "vdW-DF2", "as_run": ["VASP calculated the vibrations at Γ from displacements in vdW-DF2, for the relaxed crystal."], "in_general": "The harmonic frequencies at the zone centre of the primitive cell are calculated in the ground state's own method and magnetic order, for a metal or an insulator. They leave out the longitudinal shift, anharmonicity and the rest of the zone, so they can't show that a crystal is stable. Against 15 or more crystals' measurements, r²SCAN's and HSE06's highest frequency was typically 2 or 3% off, more if soft. Our DFT code gives the force constants, or VASP the forces on displaced atoms, from which our own scripts take them. The scripts impose the crystal's symmetry and the acoustic sum rule, and find the modes."}, "notes": ["VASP calculated the vibrations at Γ from displacements in vdW-DF2, for the relaxed crystal."], "structure": {"cell": {"a": 3.682, "c": 6.366}, "sites": [["Ti", "1a", 0, 0, 0], ["Se", "2d", "1/3", "2/3", 0.2423]], "relaxed_in": "vdW-DF2", "starting_structure": "a measured one from the Crystallography Open Database"}, "values": {"lowest_optical_vibration_at_Γ_in_cm⁻¹": 62, "highest_vibration_at_Γ_without_the_longitudinal_shift_in_cm⁻¹": 252}, "notes_on_the_results": {"notes": ["Optical vibrations at Γ in cm⁻¹, each with the element that has the largest share of its kinetic energy: 62 (×2, 77% Ti), 127 (×2, 100% Se), 184 (100% Se), 252 (77% Ti).", "Each element's frequency in cm⁻¹, if one of its atoms moved in every primitive cell, all in step, with the other atoms held, as a root mean square over sites and directions: Ti 135 and Se 117. That leaves out the forces between an atom and its own copies, the nearest 3.7 Å away, so an atom that moved alone could be far faster. The root mean square of all the frequencies at Γ, with the three acoustic ones as zero, is 123 cm⁻¹."]}, "run_times": {"this_calculation": ["VASP, vdW-DF2 forces in one displaced cell for Γ phonons, 3 runs (3 atoms, 3,564 k-points): 2.7 to 2.9 min each on 16 vCPUs (AMD EPYC), summing to 8.4 min."]}}